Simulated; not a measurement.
{"formula": "Ta4AlC3", "space_group": "P6_3/mmc", "property": "the optical frequencies, with the atoms that move in each", "method": {"name": "lattice dynamics at Γ, starting from the crystal as relaxed in r²SCAN", "program": "our DFT code", "run_in": "r²SCAN", "as_run": ["Our DFT code calculated the vibrations at Γ by perturbation theory in r²SCAN, for the relaxed crystal."], "in_general": "The harmonic frequencies at the zone centre of the primitive cell are calculated in the ground state's own method and magnetic order, for a metal or an insulator. They leave out the longitudinal shift, anharmonicity and the rest of the zone, so they can't show that a crystal is stable. Against 15 or more crystals' measurements, r²SCAN's and HSE06's highest frequency was typically 2 or 3% off, more if soft. Our DFT code gives the force constants, or VASP the forces on displaced atoms, from which our own scripts take them. The scripts impose the crystal's symmetry and the acoustic sum rule, and find the modes.", "caveats": ["Two forms have this group. This is β, with some Ta in trigonal prisms of C, and α is calculated apart."]}, "notes": ["Our DFT code calculated the vibrations at Γ by perturbation theory in r²SCAN, for the relaxed crystal."], "values": {"lowest_optical_vibration_at_Γ_in_cm⁻¹": 42, "highest_vibration_at_Γ_without_the_longitudinal_shift_in_cm⁻¹": 714}, "structure": {"cell": {"a": 3.089, "c": 24.614}, "sites": [["Ta", "4f", "1/3", "2/3", 0.0547], ["Ta", "4f", "1/3", "2/3", 0.6593], ["Al", "2c", "1/3", "2/3", 0.25], ["C", "2a", 0, 0, 0], ["C", "4e", 0, 0, 0.1104]], "relaxed_in": "r²SCAN", "starting_structure": "a calculated one from the Materials Project"}, "notes_on_the_results": {"notes": ["Optical vibrations at Γ in cm⁻¹, each with the element that has the largest share of its kinetic energy: 42 (×2, 95% Ta), 46 (×2, 92% Ta), 63 (95% Ta), 71 (×2, 97% Ta), 96 (×2, 95% Ta), 97 (92% Ta), 105 (×2, 99% Ta), 125 (×2, 98% Ta), 129 (×2, 100% Ta), 129 (98% Ta), 165 (96% Ta), 182 (99% Ta), 188 (×2, 93% Al), 188 (×2, 93% Al), 205 (99% Ta), 210 (100% Ta), 346 (93% Al), 348 (93% Al), 548 (95% C), 552 (95% C), 558 (×2, 96% C), 559 (×2, 96% C), 623 (×2, 98% C), 623 (×2, 98% C), 635 (×2, 97% C), 635 (×2, 97% C), 647 (98% C), 647 (98% C), 712 (99% C), 714 (99% C).", "Each element's frequency in cm⁻¹, if one of its atoms moved in every primitive cell, all in step, with the other atoms held, as a root mean square over sites and directions: Ta 145, Al 246 and C 609. That leaves out the forces between an atom and its own copies, the nearest 3.1 Å away, so an atom that moved alone could be far faster. The root mean square of all the frequencies at Γ, with the three acoustic ones as zero, is 397 cm⁻¹."]}, "run_times": {"this_calculation": ["Our DFT code, r²SCAN DFPT Γ-point phonons with their ground state (16 atoms, 512 k-points): 8.9 min on 16 vCPUs (AMD EPYC)."]}}